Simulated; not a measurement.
{"formula": "Sc3Ni6P5", "space_group": "Pmmn", "property": "electric field gradients and quadrupole couplings", "method": {"name": "r²SCAN", "program": "our DFT code", "known_error": "In our tests on 74 crystals, 83 quadrupole couplings of various elements lay typically 10% from the measured ones, and within 25% four times in five, though small ones can be far off."}, "notes": ["The gradients are for atoms at rest. Vzz is the tensor's principal value of largest size. A coupling is the size of eQVzz/h, for the isotope's tabulated quadrupole moment Q (Stone, IAEA, INDC(NDS)-0833, 2021). A site's number counts its element's sites in the structure's order.", "The gradient at Ni1, Ni2, Ni3 and Ni4 is less sure than the known error says. In our repeats of gradients over 0.3 × 10²¹ V/m² that passed our other checks, our DFT code's and VASP's sizes differed by over a quarter at 17 of 48 sites of Ni and 12 of 44 of Ir, against 4% of all others."], "caution": "Some of these results are doubtful; see the notes after them.", "values": {"sites": {"Sc1": {"Vzz_1e21_V_per_m2": 0.84, "asymmetry": 0.72, "Vzz_axis": "along b", "isotope": "45Sc", "quadrupole_coupling_size_MHz": 4.48, "highest_NQR_line_MHz": 0.907}, "Sc2": {"Vzz_1e21_V_per_m2": 1.09, "asymmetry": 0.13, "Vzz_axis": "towards a neighbouring Ni", "isotope": "45Sc", "quadrupole_coupling_size_MHz": 5.8, "highest_NQR_line_MHz": 1.24}, "Ni1": {"Vzz_1e21_V_per_m2": 2.04, "asymmetry": 0.7, "isotope": "61Ni", "quadrupole_coupling_size_MHz": 8.0, "highest_NQR_line_MHz": 4.32}, "Ni2": {"Vzz_1e21_V_per_m2": 2.35, "asymmetry": 0.6, "isotope": "61Ni", "quadrupole_coupling_size_MHz": 9.19, "highest_NQR_line_MHz": 4.87}, "Ni3": {"Vzz_1e21_V_per_m2": 2.1, "asymmetry": 0.21, "isotope": "61Ni", "quadrupole_coupling_size_MHz": 8.23, "highest_NQR_line_MHz": 4.15}, "Ni4": {"Vzz_1e21_V_per_m2": 1.2, "asymmetry": 0.52, "isotope": "61Ni", "quadrupole_coupling_size_MHz": 4.69, "highest_NQR_line_MHz": 2.45}, "P1": {"Vzz_1e21_V_per_m2": 1.33, "asymmetry": 0.3}, "P2": {"Vzz_1e21_V_per_m2": 3.49, "asymmetry": 0.08}, "P3": {"Vzz_1e21_V_per_m2": -0.87, "asymmetry": 0.86}}}, "structure": {"origin_choice": 2, "cell": {"a": 3.627, "b": 11.216, "c": 9.031}, "sites": [["Sc", "2a", 0.25, 0.25, 0.2442], ["Sc", "4e", 0.25, 0.5912, 0.256], ["Ni", "2b", 0.25, 0.75, 0.0206], ["Ni", "2b", 0.25, 0.75, 0.516], ["Ni", "4e", 0.25, 0.0798, 0.4934], ["Ni", "4e", 0.25, 0.5607, 0.8954], ["P", "2a", 0.25, 0.25, 0.6307], ["P", "4e", 0.25, 0.1275, 0.9744], ["P", "4e", 0.25, 0.5807, 0.6526]], "relaxed_in": "r²SCAN", "starting_structure": "a calculated one from the Alexandria database"}, "ground_state": {"method": "r²SCAN", "program": "our DFT code", "energy_above_hull_meV_per_atom": 26, "magnetic_order": "none"}, "notes_on_the_results": {"notes": ["At Ni1, Ni2, Ni3, Ni4, P1, P2 and P3, a coarser mesh of k-points may change the gradient by up to a quarter, or by 0.04 × 10²¹ V/m² where it is small.", "Where the asymmetry is near 1, Vzz's sign and axis say little."]}, "run_times": {"this_property": ["Our DFT code, r²SCAN single point with electric field gradients, 2 runs (28 atoms): 40 s (144 k-points) and 67 s (280 k-points) on 16 vCPUs (Intel Xeon)."]}}